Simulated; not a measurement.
{"formula": "ScZrAgIn", "space_group": "F-43m", "property": "Bader charges", "method": {"name": "r²SCAN, with Bader's analysis of the density", "program": "our DFT code", "known_error": "In our tests on over 100 crystals, our DFT code's and VASP's mean charges of an element differed by 0.01 e in the median, and by about 0.3 e at most, in perchlorates, where our DFT code's match a calculation with all the electrons."}, "notes": ["A Bader charge is not an oxidation state: in a salt it's usually smaller, and in an alloy it also counts how the atoms share the space.", "Our own script averages the atoms' charges, and gives any maximum of the density on a bond between two like atoms of a non-metal or metalloid to those atoms.", "Electrons between the atoms, as in an electride, count as an atom's unless the density has a maximum there.", "The remaining notes are on the crystal's structure and ground state.", "r²SCAN can give a metal moments that are too large, or that the real one lacks, and can choose the wrong order."], "values": {"mean_charges_e": {"Sc": 1.45, "Zr": 1.12, "Ag": -1.17, "In": -1.4}, "mean_basin_volumes_Å3": {"Sc": 12.6, "Zr": 18.4, "Ag": 25.1, "In": 29.1}}, "structure": {"cell": {"a": 6.984}, "sites": [["Sc", "4a", 0, 0, 0], ["Zr", "4b", 0.5, 0.5, 0.5], ["Ag", "4c", 0.25, 0.25, 0.25], ["In", "4d", 0.75, 0.75, 0.75]], "relaxed_in": "r²SCAN", "starting_structure": "a calculated one from the Alexandria database"}, "ground_state": {"method": "r²SCAN", "program": "our DFT code", "energy_above_hull_meV_per_atom": 85, "magnetic_order": "ferromagnetic"}, "run_times": {"this_property": ["Our DFT code, r²SCAN single point with Bader charges (4 atoms, 14×14×14 k-mesh, spin-polarised): 1.7 min on 4 vCPUs (Intel Xeon)."]}}